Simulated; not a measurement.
{"formula": "CuSbTe2", "space_group": "Pna2_1", "property": "electric field gradients and quadrupole couplings", "method": {"name": "r²SCAN+rVV10", "program": "dft", "known_error": "In our tests on 74 crystals, 83 quadrupole couplings of various elements lay typically 10% from the measured ones, and within 25% four times in five, though small ones can be far off."}, "notes": ["The gradients are for atoms at rest. Vzz is the tensor's principal value of largest size. A coupling is the size of eQVzz/h, for the isotope's tabulated quadrupole moment Q (Stone, IAEA, INDC(NDS)-0833, 2021). A site's number counts its element's sites in the structure's order.", "Spin–orbit coupling is left out, which can move the gradients at and beside Sb and Te. In our tests it moved some heavy elements' by next to nothing, and Bi's in Bi₂Se₃ by over half.", "The remaining notes are on the crystal's structure and ground state.", "r²SCAN+rVV10 puts Cu's and Ag's filled d levels too high, so such a compound's gap is typically 0.6 to 1.1 eV too narrow, and can close.", "With spin–orbit coupling a gap in r²SCAN+rVV10 is usually too narrow, so it needn't be nearer the real one than the gap without."], "caution": "The crystal's structure or ground state is in some doubt; see the notes after the results.", "values": {"sites": {"Cu": {"Vzz_1e21_V_per_m2": 0.94, "asymmetry": 0.75, "Vzz_axis": "at 48° to its shortest bond (to Te)", "isotope": "63Cu", "quadrupole_coupling_size_MHz": 5.0, "highest_NQR_line_MHz": 2.72}, "Sb": {"Vzz_1e21_V_per_m2": 11.1, "asymmetry": 0.75, "isotope": "121Sb", "quadrupole_coupling_size_MHz": 146, "highest_NQR_line_MHz": 40.2}, "Te1": {"Vzz_1e21_V_per_m2": 39.5, "asymmetry": 0.41}, "Te2": {"Vzz_1e21_V_per_m2": 38.3, "asymmetry": 0.53}}}, "structure": {"cell": {"a": 8.459, "b": 8.321, "c": 6.763}, "sites": [["Cu", "4a", 0.0635, 0.1297, 0], ["Sb", "4a", 0.1433, 0.5702, 0.0109], ["Te", "4a", 0.0236, 0.1492, 0.6274], ["Te", "4a", 0.1453, 0.6617, 0.6047]], "relaxed_in": "r²SCAN+rVV10", "starting_structure": "a calculated one from the Alexandria database"}, "ground_state": {"method": "r²SCAN+rVV10", "program": "dft", "energy_above_hull_meV_per_atom": 101, "magnetic_order": "none"}, "notes_on_the_results": {"notes": ["By Löwdin's projections, Cu's d orbitals hold 9.81 electrons, and dxy + dx²−y² − (dxz + dyz)/2 − dz² is 0.00, with z along the axis of Vzz. These counts move charge from anions to cations, so they compare only between sites with like neighbours, and to about 0.03 electron. A positive imbalance makes Vzz more positive, but uneven p orbitals, which aren't counted, often outweigh it.", "The remaining notes are on the crystal's structure and ground state.", "Another structure of this formula, one built by analogy with a form of CuSbSe₂, in space group Pnma, lies 79 meV per atom below the crystal.", "The ground state's band edges weren't searched for again with spin–orbit coupling, so its gap with that may be too wide."]}, "run_times": {"this_property": ["r²SCAN+rVV10 single point with electric field gradients (16 atoms, 96 k-points): 45 s on 16 vCPUs (Intel Xeon).", "r²SCAN+rVV10 single point (16 atoms, 96 k-points): 41 s on 16 vCPUs (Intel Xeon).", "Together these used 23 vCPU-minutes."]}}